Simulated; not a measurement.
{"formula": "K2Pb(OH)6", "space_group": "R-3", "property": "large polarons", "method": {"name": "r²SCAN, by Fröhlich's model and Feynman's solution of it, from the band masses, the Born charges and the vibrations at Γ", "program": "dft", "known_error": "In our tests on six simple semiconductors and halides, the electrons' coupling lay within 20% of the value that follows from measurements in five (listed by Devreese, arXiv:cond-mat/0004497) and was half of it in CuCl (whose measured phonon we took from memory), and holes, edges of d or f bands and compounds of Pb, Bi or Po weren't tested."}, "notes": ["Spin–orbit coupling is left out. Where an edge is made of the levels of Pb, other than s levels, it can change that carrier's mass severalfold, and the other values change with the mass.", "Masses are in electron masses, at the polar phonons' energy from each band edge, and α is the Fröhlich coupling. The model leaves out short-range forces, which can trap a carrier whatever its α.", "The remaining notes are on the crystal's structure and ground state.", "The gap in r²SCAN is typically 20 to 30% too narrow, by our tests."], "caution": "Some of these results are doubtful; see the notes after them.", "structure": {"cell": {"a": 6.641, "c": 12.839}, "sites": [["K", "6c", 0, 0, 0.2875], ["Pb", "3a", 0, 0, 0], ["O", "18f", 0.0293, 0.4472, 0.762], ["H", "18f", 0.0018, 0.449, 0.1953]], "relaxed_in": "r²SCAN", "starting_structure": "a calculated one from the Materials Project"}, "values": {"electron_frohlich_coupling": 2.73, "electron_polaron_binding_meV": 126, "electron_polaron_mass_m_e": 0.87, "hole_frohlich_coupling": 8.25, "hole_polaron_binding_meV": null, "hole_polaron_mass_m_e": null, "mean_longitudinal_polar_phonon_meV": 44}, "ground_state": {"method": "r²SCAN", "program": "dft", "energy_above_hull_meV_per_atom": 0, "magnetic_order": "none"}, "notes_on_the_results": {"notes": ["ε∞ is 2.91 and ε₀ is 7.26, and 1/ε∞ − 1/ε₀, as a mean over directions, is 0.206. The longitudinal polar modes that screen most lie between 14 and 106 meV. One mean stands for them only roughly.", "Electrons, at Γ: the conductivity mass is 0.50, and α uses ⟨√m⟩² = 0.50. Summed over the polar modes, α is 2.73, and with a mean phonon of 44 meV the length √(ħ/2mω) is 13.1 Å. The polaron is bound by 126 meV, and its mass is 0.87.", "Holes, at Γ: the conductivity mass is 3.8, and α uses ⟨√m⟩² = 4.5, over 2 bands. Summed over the polar modes, α is 8.25, and with a mean phonon of 44 meV the length √(ħ/2mω) is 4.4 Å. The polaron is bound by 448 meV, and its mass is 230. The bands' mixing, which is left out, would make the polaron heavier. By direction and band, the masses run from about 1.4 to 21 or more, so one mass stands for them only roughly. The polaron's binding and mass count as no value, since so strongly coupled a carrier may well trap itself and hop, which a large polaron's model doesn't describe."]}, "run_times": {"this_property": ["r²SCAN DFPT Γ-point phonons, permittivity and Born charges with their ground state (15 atoms, 80 k-points, further k-points of its own for the field's response): 22 s on 16 vCPUs (AMD EPYC).", "r²SCAN single point with band energies (15 atoms, 4×4×4 k-mesh, bands at 77 k-points): 12 s on 4 vCPUs (AMD EPYC).", "Together these used 6.7 vCPU-minutes."]}}